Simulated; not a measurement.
{"formula": "Y4Al5Si6", "space_group": "Cmc2_1", "property": "plasma frequency and Fermi velocity", "method": {"name": "r²SCAN", "program": "The DFT code and BoltzTraP2 26.3.1", "known_error": "In our tests on 28 metals, its plasma frequencies missed the measured ones by 13% in the median and were mostly too high, most of all in the magnets Fe and FeSn, at 1.7 and 2.6 times the measured."}, "notes": ["BoltzTraP2 interpolated the bands from 3198 irreducible k-points. The sums over the Fermi surface are at 300 K, without spin–orbit coupling. The plasma frequency is Drude's, unscreened. All electrons are taken to have one mean free path λ, which isn't calculated. Correlations that make electrons heavier are left out."], "structure": {"cell": {"a": 4.148, "b": 18.884, "c": 15.138}, "sites": [["Y", "4a", 0, 0.0142, 0], ["Y", "4a", 0, 0.0374, 0.2678], ["Y", "4a", 0, 0.1661, 0.8099], ["Y", "4a", 0, 0.1809, 0.4466], ["Al", "4a", 0, 0.1491, 0.1274], ["Al", "4a", 0, 0.3037, 0.1207], ["Al", "4a", 0, 0.3413, 0.7805], ["Al", "4a", 0, 0.3566, 0.4777], ["Al", "4a", 0, 0.4419, 0.1848], ["Si", "4a", 0, 0.1121, 0.6213], ["Si", "4a", 0, 0.2151, 0.9913], ["Si", "4a", 0, 0.2278, 0.2595], ["Si", "4a", 0, 0.4296, 0.6296], ["Si", "4a", 0, 0.4279, 0.9057], ["Si", "4a", 0, 0.4459, 0.3539]], "relaxed_in": "r²SCAN", "starting_structure": "a calculated one from the Alexandria database"}, "values": {"plasma_frequency_eV": 2.0, "rms_fermi_velocity_1e5_m_per_s": 2.78, "resistivity_times_mean_free_path_1e-16_ohm_m2": 38.5, "lowest_plasma_frequency_eV": 1.66, "highest_plasma_frequency_eV": 2.53, "resistivity_times_mean_free_path_along_best_axis_1e-16_ohm_m2": 26.7, "resistivity_times_mean_free_path_along_worst_axis_1e-16_ohm_m2": 52.6}, "ground_state": {"method": "r²SCAN", "program": "dft", "energy_above_hull_meV_per_atom": 84, "magnetic_order": "none"}, "notes_on_the_results": {"notes": ["The plasma frequency is 2.53 eV along a, 1.68 along c and 1.66 along b, with a root mean square of 2.00. On their own k-mesh, these sums have 0.39 states per eV and atom at the Fermi level.", "The resistivity times λ is 26.7 × 10⁻¹⁶ Ω m² along a, 46.5 along c and 52.6 along b, with a harmonic mean of 38.5."]}, "run_times": {"this_property": ["r²SCAN single point with band energies, 14 runs (30 atoms, 96 k-points): from 41 s (bands at 34 k-points) to 6.8 min (bands at 579 k-points) on 16 vCPUs (Intel Xeon), summing to 55 min.", "BoltzTraP2, band interpolation and Boltzmann transport, 5 runs (30 atoms, 10 bands): from 2 s (34 irreducible k-points) to 8 s (1,158 irreducible k-points) on 4 vCPUs (AMD EPYC), summing to 18 s.", "BoltzTraP2, band interpolation and Boltzmann transport (30 atoms, 10 bands, 3,198 irreducible k-points): 39 s on 32 vCPUs (AMD EPYC).", "Together these used 15 vCPU-hours."]}}